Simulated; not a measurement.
{"formula": "Zr4MoCu3", "space_group": "P4/mmm", "property": "altermagnetism and spin splitting", "method": {"name": "r²SCAN", "program": "dft", "known_error": "Its classing of a given order agreed with a second analysis for all 137 antiferromagnets in our tests, so it is as sure as the calculated order and structure."}, "notes": ["These values belong to the calculated collinear order, which may well not be the real one, and another order would have others.", "The remaining notes are on the crystal's structure and ground state.", "r²SCAN can give a metal moments that are too large, or that the real one lacks, and can choose the wrong order."], "structure": {"cell": {"a": 3.312, "c": 12.925}, "sites": [["Zr", "2g", 0, 0, 0.1243], ["Zr", "2g", 0, 0, 0.3758], ["Mo", "1c", 0.5, 0.5, 0], ["Cu", "1d", 0.5, 0.5, 0.5], ["Cu", "2h", 0.5, 0.5, 0.2491]], "relaxed_in": "r²SCAN", "starting_structure": "a calculated one from the Alexandria database"}, "values": {"is_altermagnet": false, "largest_spin_moment_within_a_sphere_μB": 0.43}, "ground_state": {"method": "r²SCAN", "program": "dft", "energy_above_hull_meV_per_atom": 55, "magnetic_order": "antiferromagnetic"}, "notes_on_the_results": {"notes": ["In the calculated order, spins are parallel out to 9.37 Å, and opposed in all of the Zr2–Zr2 pairs at 9.71 Å and in none at 9.90 Å. An element's sites are numbered as they come in the structure. The real crystal's pattern can be another.", "It isn't an altermagnet, since a translation takes one spin's atoms to the other's, which makes the two spins' bands the same at every k-point. None of the orders that were searched is one."]}}